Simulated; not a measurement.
{"formula": "SrCa2Al", "space_group": "P4/mmm", "property": "relaxed structure and formation energy", "method": {"name": "r²SCAN", "program": "dft", "known_error": "On alloys and other crystals with few anions or none in our tests, it missed measured formation enthalpies by 0.05 eV per atom and volumes by 1.5% on average. Its competing phases and elements may have used any of our builds. Put on one zero, their energies agreed within 0.13 meV per atom in nine of ten, but about one magnetic run in fifty ended in another state."}, "notes": ["A learned potential took the relaxation's first steps, and DFT finished it. No distortion of lower symmetry was looked for, except any that an order of spins or orbitals brings, so the crystal may be unstable against one.", "The states at the Fermi level are averaged over about 0.1 eV."], "values": {"formation_energy_eV_per_atom": null, "cohesive_energy_eV_per_atom": 2.49, "band_gap_eV": 0.0, "states_at_fermi_level_per_eV_per_atom": 0.3, "unenhanced_sommerfeld_coefficient_mJ_per_K2_per_mol_of_atoms": 0.7, "density_g_per_cm3": 2.2, "volume_Å3_per_atom": 36.7, "magnetic_order": "antiferromagnetic", "kind_of_order_is_decided_in_this_method": true, "net_moment_μB_per_formula_unit": 0.0, "dimensions_of_bonding": 3, "is_polar": false, "nearest_neighbours_Å": {"Ca–Al": 3.25, "Sr–Sr": 3.79}, "neighbours": {"Sr": "4 Sr at 3.79 Å and 8 Ca at 4.23 Å [cuboctahedron]", "Ca": "4 Al at 3.25 Å, 5 Ca (1 at 3.68 and 4 at 3.79 Å) and 4 Sr at 4.23 Å", "Al": "8 Ca at 3.25 Å [cube]"}, "shortest_distances_of_other_pairs_Å": {"Al–Al": 3.79}, "energy_above_hull_meV_per_atom": null}, "structure": {"cell": {"a": 3.792, "c": 10.209}, "sites": [["Sr", "1a", 0, 0, 0], ["Ca", "2h", 0.5, 0.5, 0.3199], ["Al", "1b", 0, 0, 0.5]], "relaxed_in": "r²SCAN", "before_relaxation": {"source": "a calculated one from the Alexandria database", "space_group": "P4/mmm", "cell": {"a": 3.822, "c": 9.982}, "sites": [["Sr", "1a", 0, 0, 0], ["Ca", "2h", 0.5, 0.5, 0.3174], ["Al", "1b", 0, 0, 0.5]]}}, "notes_on_the_results": {"notes": ["The energy above the hull has no value, since the competing phases weren't searched for spins that no one atom holds, which could lower them too. Nor were the elements, so the formation energy, which such spins could change by much of its size, has no value either.", "The spin density's absolute value adds up to 1.31 μB per formula unit, and the moments within atomic spheres, without their signs, to 0.17. Before it's relaxed, this state lies 14.5 meV per atom below the one without spin. DFT often gives a metal weak moments that the real one lacks, so this one's may not be real.", "Its electrons could fill whole bands, but these overlap the next by at least 1.53 eV."]}, "run_times": {"relaxation_and_ground_state": ["The learned potential PET-MAD, first guess at the structure, which DFT may not use (4 atoms): 11 s on 4 vCPUs (Intel Xeon).", "r²SCAN single point, 3 runs (4 atoms): from 7 s (256 k-points, light settings) to 18 s (256 k-points, spin-polarised, light settings) on 4 vCPUs (Intel Xeon), summing to 35 s.", "r²SCAN relaxation (4 atoms, 256 k-points, 5 steps): 11 s on 4 vCPUs (Intel Xeon).", "r²SCAN relaxation (4 atoms, 1,440 k-points, 5 steps): 10 s on 16 vCPUs (AMD EPYC).", "r²SCAN single point, 12 runs: from 5 s (4 atoms, 128 k-points, light settings) to 74 s (8 atoms, 784 k-points, spin-polarised) on 4 vCPUs (Intel Xeon), summing to 4.1 min.", "r²SCAN relaxation, 2 runs (8 atoms, spin-polarised): 33 s (128 k-points, 6 steps) and 3.4 min (784 k-points, 4 steps) on 4 vCPUs (Intel Xeon).", "r²SCAN single point with band energies (8 atoms, 784 k-points, bands at 96 k-points, spin-polarised): 3.0 min on 4 vCPUs (Intel Xeon).", "Together these used 51 vCPU-minutes."]}}